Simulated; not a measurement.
{"formula": "CuP2", "space_group": "P2_1/c", "property": "formation and cohesive energy", "units": {"formation energy": "eV per atom", "cohesive energy": "eV per atom"}, "notes": ["The measured volume is a single paper's, mostly at room temperature, and other papers' can differ from it by 1 or 2%.", "These energies are for 0 K, without zero-point motion, and without spin–orbit coupling unless their method names it.", "The starting structure is a measured one from the Crystallography Open Database, with 12 atoms in the primitive cell.", "A method without structure_from relaxed the crystal itself. Its time sums all of its runs on this crystal, with any search of magnetic orders. A method with structure_from starts from that ground state, whose runs its time leaves out, and so does one with relaxed_again_from, which then relaxes the crystal by its own method. Runs on elements and free atoms, which many crystals share, are mostly left out too. Machines differ, so like runs' times can differ severalfold. K-points are counted before symmetry."], "calculated": {"the local density approximation": [{"method": "LDA", "program": "our DFT code", "notes": ["Its PAW files were made for PBE, and in tests two programs' LDA formation energies typically differed by 0.01 eV per atom, and by 0.02 in oxides."], "values": {"formation energy": -0.167}, "volume_above_measured_percent": -5.7, "vCPU_hours": 0.11, "longest_run": "Our DFT code, LDA relaxation (12 atoms, 96 k-points, 7 steps): 14 s on 4 vCPUs (AMD EPYC)"}], "GGAs": [{"method": "AM05", "program": "VASP 6.6.1", "values": {"formation energy": -0.154}, "volume_above_measured_percent": -3.4}, {"method": "BLYP", "program": "our DFT code", "values": {"formation energy": -0.109}, "volume_above_measured_percent": 13.2, "vCPU_hours": 0.14, "longest_run": "Our DFT code, BLYP relaxation (12 atoms, 48 k-points, 10 steps): 15 s on 4 vCPUs (AMD EPYC)"}, {"method": "PBE", "program": "VASP 6.6.1", "values": {"formation energy": -0.141}, "volume_above_measured_percent": 1.2}, {"method": "PBE", "program": "our DFT code", "values": {"formation energy": -0.141}, "volume_above_measured_percent": 1.0, "vCPU_hours": 0.076, "longest_run": "Our DFT code, PBE single point (12 atoms, 200 k-points): 11 s on 4 vCPUs (AMD EPYC)"}, {"method": "PBEsol", "program": "our DFT code", "values": {"formation energy": -0.159}, "volume_above_measured_percent": -3.4, "vCPU_hours": 0.11, "longest_run": "Our DFT code, PBEsol single point (12 atoms, 240 k-points): 14 s on 4 vCPUs (AMD EPYC)"}, {"method": "PBEsol", "program": "VASP 6.6.1", "values": {"formation energy": -0.158}, "volume_above_measured_percent": -3.2}, {"method": "revPBE", "program": "our DFT code", "values": {"formation energy": -0.113}, "volume_above_measured_percent": 3.1, "vCPU_hours": 0.086, "longest_run": "Our DFT code, revPBE relaxation (12 atoms, 48 k-points, 8 steps): 13 s on 4 vCPUs (AMD EPYC)"}, {"method": "RPBE", "program": "our DFT code", "values": {"formation energy": -0.105}, "volume_above_measured_percent": 4.0, "vCPU_hours": 0.096, "longest_run": "Our DFT code, RPBE single point (12 atoms, 200 k-points): 13 s on 4 vCPUs (AMD EPYC)"}], "GGAs with dispersion forces": [{"method": "BEEF-vdW", "program": "VASP 6.6.1", "values": {"formation energy": -0.114}, "volume_above_measured_percent": 2.9}, {"method": "optB86b-vdW", "program": "VASP 6.6.1", "values": {"formation energy": -0.13}, "volume_above_measured_percent": -0.3}, {"method": "optB88-vdW", "program": "VASP 6.6.1", "values": {"formation energy": -0.127}, "volume_above_measured_percent": 2.2}, {"method": "PBE+D3", "program": "our DFT code", "values": {"formation energy": -0.138}, "volume_above_measured_percent": -3.7, "vCPU_hours": 0.12, "longest_run": "Our DFT code, PBE+D3 single point with band energies (12 atoms, 144 k-points, bands at 178 k-points): 14 s on 16 vCPUs (Intel Xeon)"}, {"method": "rev-vdW-DF2", "program": "VASP 6.6.1", "values": {"formation energy": -0.134}, "volume_above_measured_percent": 0.1}, {"method": "revPBE+D3", "program": "our DFT code", "values": {"formation energy": -0.115}, "volume_above_measured_percent": -6.5, "vCPU_hours": 0.13, "longest_run": "Our DFT code, revPBE+D3 single point with band energies (12 atoms, 144 k-points, bands at 215 k-points): 15 s on 16 vCPUs (Intel Xeon)"}, {"method": "rVV10", "program": "VASP 6.6.1", "values": {"formation energy": -0.114}, "volume_above_measured_percent": 3.8}, {"method": "vdW-DF-cx", "program": "VASP 6.6.1", "values": {"formation energy": -0.132}, "volume_above_measured_percent": -1.9}, {"method": "vdW-DF2", "program": "VASP 6.6.1", "caution": "Some of these results are doubtful; see the notes after them.", "values": {"formation energy": -0.105}, "volume_above_measured_percent": 16.5, "notes_on_the_results": {"notes": ["Its relaxation moved far from the starting structure, so its bonding may differ from the real crystal's."]}}, {"method": "vdW-DF3-opt2", "program": "VASP 6.6.1", "values": {"formation energy": -0.136}, "volume_above_measured_percent": -0.4}], "meta-GGAs": [{"method": "LAK", "program": "VASP 6.6.1", "values": {"formation energy": -0.161}, "volume_above_measured_percent": 3.9}, {"method": "MS2", "program": "VASP 6.6.1", "values": {"formation energy": -0.084}, "volume_above_measured_percent": -2.3}, {"method": "OFR2", "program": "VASP 6.6.1", "notes": ["In our tests this functional took one or more elements, which it isn't run on, to energies that seem too low by over 0.1 eV per atom. A compound could do the same."], "values": {"formation energy": -0.143}, "volume_above_measured_percent": -1.8}, {"method": "revTPSS", "program": "VASP 6.6.1", "notes": ["In our tests this functional took one or more elements, which it isn't run on, to energies that seem too low by over 0.1 eV per atom. A compound could do the same."], "values": {"formation energy": -0.052}, "volume_above_measured_percent": -2.9}, {"method": "r²SCAN", "program": "our DFT code", "values": {"formation energy": -0.169, "cohesive energy": 3.72}, "volume_above_measured_percent": -1.0, "vCPU_hours": 0.087, "longest_run": "Our DFT code, r²SCAN single point (12 atoms, 200 k-points): 15 s on 4 vCPUs (Intel Xeon)"}, {"method": "r²SCAN", "program": "VASP 6.6.1", "values": {"formation energy": -0.169, "cohesive energy": 3.73}, "volume_above_measured_percent": -1.1}, {"method": "r²SCAN", "program": "ABINIT 10.8.3", "values": {"formation energy": -0.168}, "volume_above_measured_percent": -0.8}, {"method": "r²SCAN+D3", "program": "our DFT code", "values": {"formation energy": -0.171}, "volume_above_measured_percent": -3.0, "vCPU_hours": 0.12, "longest_run": "Our DFT code, r²SCAN+D3 single point (12 atoms, 216 k-points): 18 s on 4 vCPUs (AMD EPYC)"}, {"method": "r²SCAN+D4", "program": "our DFT code", "values": {"formation energy": -0.175}, "volume_above_measured_percent": -2.4, "vCPU_hours": 0.15, "longest_run": "Our DFT code, r²SCAN+D4 single point (12 atoms, 216 k-points): 16 s on 4 vCPUs (AMD EPYC)"}, {"method": "r²SCAN+rVV10", "program": "our DFT code", "values": {"formation energy": -0.168, "cohesive energy": 3.91}, "volume_above_measured_percent": -2.0, "vCPU_hours": 0.13, "longest_run": "Our DFT code, r²SCAN+rVV10 single point (12 atoms, 48 k-points, spin-polarised): 8 s on 4 vCPUs (AMD EPYC)"}, {"method": "r²SCAN-L", "program": "VASP 6.6.1", "notes": ["In our tests this functional took one or more elements, which it isn't run on, to energies that seem too low by over 0.1 eV per atom. A compound could do the same."], "values": {"formation energy": -0.135}, "volume_above_measured_percent": 0.3}, {"method": "SCAN", "program": "VASP 6.6.1", "values": {"formation energy": -0.161}, "volume_above_measured_percent": -2.0}], "hybrid functionals": [{"method": "B3LYP", "program": "our DFT code", "values": {"formation energy": -0.158}, "volume_above_measured_percent": 6.6, "vCPU_hours": 0.4, "longest_run": "Our DFT code, B3LYP relaxation (12 atoms, 30 k-points, 6 steps): 38 s on 16 vCPUs (AMD EPYC)"}, {"method": "HSE06", "program": "our DFT code", "values": {"formation energy": -0.192}, "volume_above_measured_percent": 0.4, "vCPU_hours": 0.39, "longest_run": "Our DFT code, HSE06 single point with band energies (12 atoms, 80 k-points, bands at 8 k-points): 32 s on 16 vCPUs (Intel Xeon)"}, {"method": "HSE06+D3", "program": "our DFT code", "values": {"formation energy": -0.181}, "volume_above_measured_percent": -4.7, "vCPU_hours": 0.49, "longest_run": "Our DFT code, HSE06+D3 relaxation (12 atoms, 30 k-points, 6 steps): 34 s on 16 vCPUs (Intel Xeon)"}, {"method": "HSEsol", "program": "our DFT code", "values": {"formation energy": -0.206}, "volume_above_measured_percent": -2.6, "vCPU_hours": 1.4, "longest_run": "Our DFT code, HSEsol single point with band energies (12 atoms, 80 k-points, bands at 7 k-points): 2.8 min on 16 vCPUs (Intel Xeon)"}, {"method": "PBE0", "program": "our DFT code", "values": {"formation energy": -0.198}, "volume_above_measured_percent": 0.3, "vCPU_hours": 0.56, "longest_run": "Our DFT code, PBE0 single point with band energies (12 atoms, 80 k-points, bands at 8 k-points): 66 s on 16 vCPUs (Intel Xeon)"}, {"method": "r²SCAN0", "program": "our DFT code", "values": {"formation energy": -0.218}, "volume_above_measured_percent": -0.5, "vCPU_hours": 0.41, "longest_run": "Our DFT code, r²SCAN0 relaxation (12 atoms, 30 k-points, 6 steps): 30 s on 16 vCPUs (AMD EPYC)"}, {"method": "r²SCANh", "program": "our DFT code", "values": {"formation energy": -0.189}, "volume_above_measured_percent": -0.9, "vCPU_hours": 0.36, "longest_run": "Our DFT code, r²SCANh single point with band energies (12 atoms, 80 k-points, bands at 9 k-points): 30 s on 16 vCPUs (AMD EPYC)"}]}, "notes_on_the_results": {"notes_on_several_methods": [{"methods": ["MS2", "OFR2", "revTPSS", "r²SCAN in our DFT code", "r²SCAN-L", "HSE06"], "note": "Its formation energy is from fcc Cu (space group Fm-3m) and black P (space group Cmce; measured enthalpies usually start from red P or else from white P, which lies higher)."}]}}